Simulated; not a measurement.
{"formula": "C15H8O4", "space_group": "P-1", "property": "relaxed structure and formation energy", "method": {"name": "r²SCAN+rVV10", "program": "dft", "known_error": "On molecular and organic crystals with hydrogen in our tests, none with a Hubbard U, it put 14 formation energies 0.1 eV per atom below their measured enthalpies, and made volumes 5% too small, on average. Its competing phases and elements may have used any of our builds. Put on one zero, their energies agreed within 0.13 meV per atom in nine of ten, but about one magnetic run in fifty ended in another state."}, "notes": ["The hull is built from a list of measured and predicted phases of these elements, in the same method. Most of those were relaxed by a learned potential and then loosely by DFT, which in a few left the potential's cell as it was.", "The formation energy leaves out zero-point energy, which matters with so much hydrogen.", "The cohesive energy is relative to free atoms, and not to free molecules.", "An organic compound can lie far above the hull and still keep, since its bonds change only over high barriers.", "The groups are judged by their atoms' distances, and leave out bonds to metals.", "A label such as C1 counts that element's sites, in the structure's order.", "The formation energy is relative to graphite, H₂ molecules and O₂ molecules.", "Our list of phases has no other structure of this formula, so none was compared."], "caution": "Some of these results are doubtful; see the notes after them.", "values": {"formation_energy_eV_per_atom": -0.228, "energy_above_hull_meV_per_atom": 247, "cohesive_energy_eV_per_atom": 5.62, "band_gap_eV": 1.68, "gap_is_direct": false, "least_direct_gap_eV": 1.76, "density_g_per_cm3": 1.62, "volume_Å3_per_atom": 9.58, "magnetic_order": "none", "covalent_groups_of_non_metals_per_formula_unit": {"C15H8O4": 1}, "dimensions_of_bonding": 0, "is_polar": false, "nearest_neighbours_Å": {"H–O": 1.0, "C–H": 1.08, "C–O": 1.23, "C–C": 1.38}, "neighbours": {"C1": "1 H at 1.10 Å, 1 O at 1.23 Å and 1 C at 1.45 Å (O–C–C 123°)", "C2, C7, C10, C11, C14 and C15": "1 H at 1.08 Å and 2 C at 1.38 to 1.40 Å (C–C–C 120 to 121°)", "C3, C5, C8, C9 and C13": "3 C at 1.38 to 1.49 Å", "C4, C6 and C12": "1 O at 1.23 to 1.33 Å and 2 C at 1.40 to 1.49 Å", "H1, H2, H3, H5, H6, H7 and H8": "1 C at 1.08 to 1.10 Å", "H4": "1 O at 1.00 Å, facing 1 O at 1.67 Å (O–H···O 149°)", "O1, O2 and O4": "1 C at 1.23 Å", "O3": "1 H at 1.00 Å and 1 C at 1.33 Å"}, "lowest_mixture_of_other_formulas": [{"formula": "C", "share_of_atoms": 0.556}, {"formula": "H2O", "space_group": "R-3", "share_of_atoms": 0.444, "formation_energy_eV_per_atom": -1.067, "structure_is_from": "the Materials Project"}], "energy_above_that_mixture_meV_per_atom": 247}, "structure": {"cell": {"a": 6.743, "b": 8.01, "c": 10.67, "alpha": 86.38, "beta": 82.93, "gamma": 64.83}, "sites": [["C", "2i", 0.187, 0.36, 0.2967], ["C", "2i", 0.2145, 0.5135, 0.0918], ["C", "2i", 0.2156, 0.508, 0.2225], ["C", "2i", 0.2372, 0.6575, 0.8818], ["C", "2i", 0.2365, 0.6563, 0.0199], ["C", "2i", 0.243, 0.6482, 0.283], ["C", "2i", 0.2496, 0.8243, 0.679], ["C", "2i", 0.2548, 0.8156, 0.8096], ["C", "2i", 0.258, 0.7977, 0.0816], ["C", "2i", 0.2631, 0.7929, 0.2111], ["C", "2i", 0.2668, 0.9709, 0.6094], ["C", "2i", 0.2682, 0.9588, 0.0089], ["C", "2i", 0.2746, 0.9576, 0.8704], ["C", "2i", 0.2903, 0.11, 0.6698], ["C", "2i", 0.2928, 0.104, 0.7997], ["H", "2i", 0.1736, 0.2523, 0.2439], ["H", "2i", 0.1969, 0.4041, 0.046], ["H", "2i", 0.2326, 0.7151, 0.6331], ["H", "2i", 0.2184, 0.538, 0.4404], ["H", "2i", 0.2607, 0.978, 0.5081], ["H", "2i", 0.279, 0.9028, 0.2568], ["H", "2i", 0.3025, 0.2244, 0.615], ["H", "2i", 0.3043, 0.2144, 0.8474], ["O", "2i", 0.1794, 0.3519, 0.4129], ["O", "2i", 0.2256, 0.5313, 0.8279], ["O", "2i", 0.2472, 0.6457, 0.4072], ["O", "2i", 0.2642, 0.0904, 0.0637]], "relaxed_in": "r²SCAN+rVV10", "before_relaxation": {"source": "a measured one from the Crystallography Open Database", "space_group": "P-1", "cell": {"a": 6.919, "b": 8.065, "c": 10.76, "alpha": 86.25, "beta": 83.21, "gamma": 64.69}, "sites": [["C", "2i", 0.194, 0.3605, 0.2959], ["C", "2i", 0.2185, 0.5149, 0.0928], ["C", "2i", 0.2214, 0.5099, 0.2228], ["C", "2i", 0.2359, 0.6597, 0.8835], ["C", "2i", 0.2379, 0.6574, 0.0213], ["C", "2i", 0.2456, 0.65, 0.2813], ["C", "2i", 0.2497, 0.8238, 0.6813], ["C", "2i", 0.2538, 0.8165, 0.8105], ["C", "2i", 0.2581, 0.7984, 0.0817], ["C", "2i", 0.2644, 0.7941, 0.2106], ["C", "2i", 0.2664, 0.969, 0.6117], ["C", "2i", 0.2665, 0.9594, 0.0084], ["C", "2i", 0.2715, 0.9583, 0.8701], ["C", "2i", 0.2856, 0.1091, 0.6714], ["C", "2i", 0.2883, 0.1043, 0.7997], ["H", "2i", 0.1829, 0.2664, 0.2526], ["H", "2i", 0.2032, 0.4199, 0.0532], ["H", "2i", 0.2355, 0.7291, 0.6406], ["H", "2i", 0.2389, 0.5655, 0.451], ["H", "2i", 0.2647, 0.9731, 0.5233], ["H", "2i", 0.2813, 0.8884, 0.25], ["H", "2i", 0.2969, 0.2083, 0.6234], ["H", "2i", 0.3014, 0.1999, 0.8399], ["O", "2i", 0.1845, 0.3514, 0.4112], ["O", "2i", 0.2221, 0.5352, 0.8312], ["O", "2i", 0.2499, 0.6507, 0.4059], ["O", "2i", 0.2634, 0.0898, 0.0617]]}}, "measured": ["Measured at 100 K: a = 6.919 Å, b = 8.065 Å, c = 10.760 Å, α = 86.25°, β = 83.21° and γ = 64.69° (Ismail et al., Acta Crystallographica E, 2008; COD 2219807). The relaxed volume is 4.0% smaller. In the measured cell, the relaxed fractional coordinates put every atom but H within 0.06 Å of its measured place, and every H within 0.35 Å. A measured place of H is often rough, above all where it was found with X-rays, which hardly see H and put it too near the atom that it is bonded to."], "notes_on_the_results": {"notes": ["DFT reaches this structure both by itself and after a learned potential has taken the relaxation's first steps. No distortion of lower symmetry was looked for, except any that an order of spins or orbitals brings, so the crystal may be unstable against one.", "The strongest bonds, judged by their lengths, form separate C₁₅H₈O₄ groups, and the shortest contact between those is H–O at 2.26 Å. Between atoms other than H it is C–O at 3.00 Å.", "No moments survive from a start with parallel spins.", "The band gap is indirect, from the zone-boundary point k = (0, 0.5, 0) to the zone-boundary point k = (0.5, 0, 0). The least direct gap lies at the zone-boundary point k = (0.5, 0, 0). Here k is in the reciprocal axes of the conventional cell.", "In our tests on crystals of molecules, so narrow a gap in r²SCAN+rVV10 was typically 25 to 40% narrower than HSE06's, which may itself be too narrow."]}, "run_times": {"relaxation_and_ground_state": ["The learned potential PET-MAD, first guess at the structure, which DFT may not use (54 atoms): 49 s on 4 vCPUs (AMD EPYC).", "r²SCAN+rVV10 single point, 2 runs (54 atoms, 18 k-points, spin-polarised): 9 to 13 s each on 16 vCPUs (AMD EPYC).", "r²SCAN+rVV10 relaxation, 4 runs (54 atoms): from 10 s (24 k-points, 2 steps) to 29 s (18 k-points, 15 steps) on 16 vCPUs (AMD EPYC), summing to 78 s.", "r²SCAN+rVV10 single point with band energies, 3 runs (54 atoms, 24 k-points): from 10 s (bands at 15 k-points) to 24 s (bands at 94 k-points) on 16 vCPUs (AMD EPYC), summing to 45 s.", "Together these used 42 vCPU-minutes."]}}